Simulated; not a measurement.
{"formula": "LiGd2FeO6", "space_group": "R-3", "property": "relaxed structure and formation energy", "method": {"name": "r²SCAN+U (U = 2.5 eV on Fe)", "program": "dft", "known_error": "On oxides and halides with a U in our tests, it missed measured formation enthalpies by 0.03 eV per atom and volumes by 1% on average. Its competing phases and elements may have used any of our builds. Put on one zero, their energies agreed within 0.13 meV per atom in nine of ten, but about one magnetic run in fifty ended in another state."}, "notes": ["A learned potential took the relaxation's first steps, and DFT finished it. No distortion of lower symmetry was looked for, except any that an order of spins or orbitals brings, so the crystal may be unstable against one.", "The hull is built from a list of measured and predicted phases of these elements, in the same method. Most of those were relaxed by a learned potential and then loosely by DFT, which in a few left the potential's cell as it was.", "The energies of the metals with a U, and of O₂, F₂ and Cl₂, each have a shift that is fitted to measured formation enthalpies.", "Through its 6 O, Li shares faces with 2 Gd, edges with 6 Gd, and corners with 6 Fe. Through its 9 O, Gd shares faces with 1 Li and 1 Fe, edges with 3 Li, 6 Gd and 3 Fe, and corners with 6 Gd. Through its 6 O, Fe shares faces with 2 Gd, edges with 6 Gd, and corners with 6 Li.", "The formation energy is relative to bcc Li, ferromagnetic hcp Gd, Fe's fitted energy and O₂'s fitted energy.", "Its gap is called direct or indirect in the zone of the magnetic cell, which is twice as large as the crystal's primitive cell and folds its bands.", "In our tests on oxides, the gap in r²SCAN with a U missed measured ones by 0.5 eV on average, and was about as often too wide as too narrow.", "r²SCAN+U can choose the wrong magnetic order, or give one to a crystal that really has none."], "values": {"formation_energy_eV_per_atom": -2.686, "energy_above_hull_meV_per_atom": 28, "band_gap_eV": 1.78, "gap_is_direct": false, "least_direct_gap_eV": 1.92, "density_g_per_cm3": 7.43, "volume_Å3_per_atom": 10.58, "magnetic_order": "antiferromagnetic", "kind_of_order_is_decided_in_this_method": true, "net_moment_μB_per_formula_unit": 0.0, "dimensions_of_bonding": 3, "is_polar": false, "nearest_neighbours_Å": {"Fe–O": 1.84, "Li–O": 2.01, "Gd–O": 2.29}, "neighbours": {"Li": "6 O at 2.01 Å [LiO₆ octahedron, angles 85 to 95°]", "Gd": "9 O (3 at 2.29, 3 at 2.59 and 3 at 2.70 Å) [3 more O at 3.12 Å]", "Fe": "6 O at 1.84 Å [FeO₆ octahedron]", "O": "1 Fe at 1.84 Å, 1 Li at 2.01 Å and 3 Gd (1 at 2.29, 1 at 2.59 and 1 at 2.70 Å)"}, "shortest_distances_of_other_pairs_Å": {"Gd–Fe": 3.13, "Li–Gd": 3.16, "Gd–Gd": 3.74, "Li–Fe": 3.76}, "lowest_mixture_of_other_formulas": [{"formula": "GdO2", "space_group": "C2/m", "share_of_atoms": 0.6, "formation_energy_eV_per_atom": -3.223, "structure_is_by_analogy": true}, {"formula": "LiFeO2", "space_group": "I4_1/amd", "share_of_atoms": 0.4, "formation_energy_eV_per_atom": -1.949, "structure_is_from": "the Materials Project"}], "energy_above_that_mixture_meV_per_atom": 28}, "structure": {"cell": {"a": 5.399, "c": 12.578}, "sites": [["Li", "3a", 0, 0, 0], ["Gd", "6c", 0, 0, 0.2509], ["Fe", "3b", 0, 0, 0.5], ["O", "18f", 0.0202, 0.4331, 0.2492]], "relaxed_in": "r²SCAN+U (U = 2.5 eV on Fe)", "before_relaxation": {"source": "a guess, made by putting other elements into another crystal's structure, and relaxing or resizing it with learned potentials", "space_group": "R-3", "cell": {"a": 5.394, "c": 12.501}, "sites": [["Li", "3a", 0, 0, 0], ["Gd", "6c", 0, 0, 0.251], ["Fe", "3b", 0, 0, 0.5], ["O", "18f", 0.0208, 0.4339, 0.2492]]}}, "notes_on_the_results": {"notes": ["Another structure of this formula, one from our own calculations in space group P2_1/c, lies 27 meV per atom below the crystal. That structure has a formation energy of −2.712 eV per atom and 10.9 Å³ per atom, and is listed with 20 atoms in its primitive cell. On its own mesh of k-points, that structure's gap is 1.7 eV in r²SCAN+U (a full calculation may find another magnetic order, and a gap that differs by about 1 eV).", "The relaxed crystal is itself among the listed phases, one built by analogy with a form of LiLa₂FeO₆.", "Occupations of the d shells' natural orbitals, out of 1 for each spin, with U = 2.5 eV on Fe: Fe, majority 1.00 × 2, 0.99, 0.68 × 2 and minority 0.45 × 2, 0.21, 0.20 × 2."]}, "run_times": {"relaxation_and_ground_state": ["The learned potential PET-OMat, first guess at the structure, which DFT may not use (10 atoms): 10 s on 4 vCPUs (Intel Xeon).", "r²SCAN+U single point, 12 runs (spin-polarised): from 11 s (10 atoms, 98 k-points, light settings) to 28 s (10 atoms, 7×7×7 k-mesh) on 4 vCPUs (Intel Xeon), summing to 3.4 min.", "r²SCAN+U single point, 9 runs (spin-polarised): from 8 s (20 atoms, 54 k-points, light settings) to 21 s (20 atoms, 108 k-points, light settings) on 16 vCPUs (Intel Xeon), summing to 1.7 min.", "r²SCAN+U relaxation, 2 runs (spin-polarised): 10 s (10 atoms, 98 k-points, 6 steps) and 53 s (20 atoms, 242 k-points, 5 steps) on 16 vCPUs (Intel Xeon).", "r²SCAN+U single point with band energies, 2 runs (20 atoms, 242 k-points, spin-polarised): 14 s (bands at 10 k-points) and 21 s (bands at 47 k-points) on 16 vCPUs (Intel Xeon).", "Together these used 67 vCPU-minutes."]}}